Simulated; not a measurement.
{"formula": "HfO2", "space_group": "Pbca", "property": "infrared spectrum", "method": {"name": "r²SCAN, from the harmonic vibrations at Γ and the Born charges", "program": "dft", "known_error": "In our tests of r²SCAN on 200 measured infrared and Raman lines of 41 crystals, half of the frequencies were within 1.6% and nine in ten within 7%, soft ones worst, but no intensity was compared with a measurement."}, "notes": ["By symmetry, the optical modes are 9Ag + 9B1g + 9B2g + 9B3g, seen in Raman spectra alone; 8B1u + 8B2u + 8B3u, seen in infrared spectra alone; and 9Au, seen in neither.", "The lines are at their harmonic, transverse frequencies. Stability away from Γ wasn't calculated. Only some are described one by one, mostly the strongest. Intensities are areas, averaged over directions and for a mole of the formula as it's written. A relative one has the largest as 100, and is null where symmetry forbids the line. Brackets give the direction of the field that is absorbed. Only the main shares of the kinetic energy are given. A line with no motion named may still stretch bonds.", "The values leave out spin–orbit coupling.", "The remaining notes are on the crystal's structure and ground state.", "The measured crystal that matches it was made under high pressure, and may be only metastable at normal pressure.", "A real form can lie above another if it is made at high pressure or temperature. DFT can also misrank two forms, as r²SCAN puts rutile above anatase, and hcp Co above bcc.", "The gap in r²SCAN is typically 20 to 30% too narrow, by our tests."], "caution": "Some of these results are doubtful; see the notes after them.", "structure": {"cell": {"a": 5.063, "b": 10.012, "c": 5.23}, "sites": [["Hf", "8c", 0.2453, 0.1155, 0.0351], ["O", "8c", 0.0023, 0.0229, 0.7385], ["O", "8c", 0.1275, 0.7102, 0.3742]], "relaxed_in": "r²SCAN", "starting_structure": "a measured one from the Crystallography Open Database"}, "values": {"infrared_active_lines": 24, "strongest_line_cm-1": 345, "its_intensity_km_per_mol": 622, "total_intensity_km_per_mol": 3108, "highest_polar_longitudinal_frequency_cm-1": 783, "lines": [{"frequency_cm-1": 83, "symmetry": "B2u (∥ b)", "relative_intensity": 0, "raman_active": false, "kinetic_energy": "Hf 89%"}, {"frequency_cm-1": 256, "symmetry": "B2u (∥ b)", "relative_intensity": 80, "raman_active": false, "kinetic_energy": "O 87%"}, {"frequency_cm-1": 274, "symmetry": "B1u (∥ c)", "relative_intensity": 67, "raman_active": false, "kinetic_energy": "O 90%"}, {"frequency_cm-1": 345, "symmetry": "B3u (∥ a)", "relative_intensity": 100, "raman_active": false, "kinetic_energy": "O 91%", "motion": "stretches Hf–O"}, {"frequency_cm-1": 366, "symmetry": "B2u (∥ b)", "relative_intensity": 65, "raman_active": false, "kinetic_energy": "O 92%", "motion": "stretches Hf–O"}, {"frequency_cm-1": 369, "symmetry": "B1u (∥ c)", "relative_intensity": 72, "raman_active": false, "kinetic_energy": "O 94%", "motion": "stretches Hf–O"}, {"frequency_cm-1": 398, "symmetry": "B3u (∥ a)", "relative_intensity": 14, "raman_active": false, "kinetic_energy": "O 96%", "motion": "stretches Hf–O"}, {"frequency_cm-1": 409, "symmetry": "B1u (∥ c)", "relative_intensity": 15, "raman_active": false, "kinetic_energy": "O 99%", "motion": "stretches Hf–O"}, {"frequency_cm-1": 530, "symmetry": "B2u (∥ b)", "relative_intensity": 15, "raman_active": false, "kinetic_energy": "O 99%"}, {"frequency_cm-1": 784, "symmetry": "B1g", "relative_intensity": null, "raman_active": true, "kinetic_energy": "O 95%", "motion": "stretches Hf–O"}], "all_absorbing_lines_cm-1": [83, 127, 183, 188, 201, 220, 240, 256, 274, 331, 332, 345, 366, 369, 388, 398, 409, 475, 530, 564, 611, 647, 693, 729], "their_relative_intensities": [1, 0, 6, 0, 4, 11, 3, 80, 67, 4, 0, 100, 65, 72, 4, 14, 15, 10, 15, 7, 6, 0, 2, 14]}, "ground_state": {"method": "r²SCAN", "program": "dft", "energy_above_hull_meV_per_atom": 15, "magnetic_order": "none"}, "notes_on_the_results": {"notes": ["The second strongest line, at 256 cm⁻¹, is 80% as strong as the strongest, so a small error could make them change places.", "The Born charges, as means over directions and each element's atoms, are 5.22 for Hf and −2.61 for O.", "The remaining notes are on the crystal's structure and ground state.", "The crystal lies 15 meV per atom above another structure of this formula, a measured one (COD 1528988) in space group P2_1/c."]}, "run_times": {"this_property": ["r²SCAN DFPT Γ-point phonons, permittivity and Born charges with their ground state (24 atoms, 48 k-points): 13 min on 16 vCPUs (AMD EPYC)."]}}